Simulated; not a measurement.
{"formula": "BaYCuSe3", "space_group": "Cmcm", "property": "relaxed structure and formation energy", "method": {"name": "r²SCAN+rVV10", "program": "dft"}, "notes": ["A learned potential took the relaxation's first steps, and DFT finished it. No distortion of lower symmetry was looked for, except any that an order of spins or orbitals brings, so the crystal may be unstable against one.", "The hull is built from a list of measured and predicted phases of these elements, in the same method. Most of those were relaxed by a learned potential and then loosely by DFT, which in a few left the potential's cell as it was.", "In our tests the cohesive energies of 22 transition metals missed by 0.4 eV per atom on average, and a compound carries its elements' errors in proportion.", "A label such as Se1 counts that element's sites, in the structure's order.", "The formation energy is relative to bcc Ba, hcp Y (ferromagnetic in r²SCAN+rVV10, unlike the real metal; the moments lower that metal by about 40 meV per Y atom), fcc Cu and trigonal Se.", "r²SCAN+rVV10 puts Cu's and Ag's filled d levels too high, so such a compound's gap is typically 0.6 to 1.1 eV too narrow, and can close."], "structure": {"cell": {"a": 4.148, "b": 13.908, "c": 10.591}, "sites": [["Ba", "4c", 0, 0.2538, 0.25], ["Y", "4a", 0, 0, 0], ["Cu", "4c", 0, 0.5329, 0.25], ["Se", "4c", 0, 0.9321, 0.25], ["Se", "8f", 0, 0.3649, 0.5617]], "relaxed_in": "r²SCAN+rVV10", "before_relaxation": {"source": "a calculated one from the Open Quantum Materials Database", "space_group": "Pnma", "cell": {"a": 10.76, "b": 4.195, "c": 13.891}, "sites": [["Ba", "4c", 0.2356, 0.25, 0.0021], ["Y", "4c", 0.4891, 0.25, 0.7554], ["Cu", "4c", 0.2566, 0.25, 0.2823], ["Se", "4c", 0.0731, 0.25, 0.389], ["Se", "4c", 0.2418, 0.25, 0.6811], ["Se", "4c", 0.4487, 0.25, 0.3805]]}}, "values": {"formation_energy_eV_per_atom": -1.858, "energy_above_hull_meV_per_atom": 0, "cohesive_energy_eV_per_atom": 4.99, "band_gap_eV": 1.19, "gap_is_direct": false, "least_direct_gap_eV": 1.44, "density_g_per_cm3": 5.73, "volume_Å3_per_atom": 25.46, "magnetic_order": "none", "dimensions_of_bonding": 3, "is_polar": false, "nearest_neighbours_Å": {"Cu–Se": 2.45, "Y–Se": 2.81, "Ba–Se": 3.23}, "neighbours": {"Ba": "8 Se (2 at 3.23, 4 at 3.32 and 2 at 3.64 Å)", "Y": "6 Se (2 at 2.81 and 4 at 2.87 Å) [YSe₆ octahedron]", "Cu": "4 Se (2 at 2.45 and 2 at 2.50 Å) [CuSe₄ tetrahedron]", "Se1": "2 Cu at 2.50 Å (112° apart), 2 Y at 2.81 Å and 2 Ba at 3.23 Å", "Se2": "1 Cu at 2.45 Å, 2 Y at 2.87 Å and 3 Ba (2 at 3.32 and 1 at 3.64 Å)"}, "shortest_distances_of_other_pairs_Å": {"Y–Cu": 3.39, "Ba–Cu": 3.71}, "lowest_mixture_of_other_formulas": [{"formula": "BaY2Se4", "space_group": "Pnma", "share_of_atoms": 0.583, "formation_energy_eV_per_atom": -2.323, "structure_is_from": "the Materials Project"}, {"formula": "BaCu2Se2", "space_group": "Pnma", "share_of_atoms": 0.417, "formation_energy_eV_per_atom": -1.062, "structure_is_from": "the Materials Project"}], "energy_above_that_mixture_meV_per_atom": -60}, "notes_on_the_results": {"notes": ["The crystal's relaxation began in space group Pnma with 24 atoms in the primitive cell, and ended within 0.03 Å of the higher symmetry of space group Cmcm.", "Through its 8 Se, Ba shares faces with 2 Ba, edges with 4 Ba, 6 Y and 3 Cu, and corners with 4 Y and 4 Cu. Through its 6 Se, Y shares edges with 6 Ba, 2 Y and 4 Cu, and corners with 4 Ba and 2 Y (Y–Se–Y 141°). Through its 4 Se, Cu shares edges with 3 Ba and 4 Y, and corners with 4 Ba and 2 Cu (Cu–Se–Cu 112°).", "No other structure of this formula was found to lie lower.", "The relaxed crystal is itself among the listed phases, one from the Materials Project, and the Materials Project or the COD lists a sample in that entry's space group, which needn't be the relaxed crystal's.", "No moments survive from a start with parallel spins.", "The band gap is indirect, from Γ to the zone-boundary point k = (0, 1, 0). The least direct gap lies at the zone-boundary point k = (0, 1, 0). Here k is in the reciprocal axes of the conventional cell."], "on_the_method": {"known_error": "On compounds with a large volume per atom in our tests, it missed measured formation enthalpies by 0.06 eV per atom and volumes by 1.7% on average. Its competing phases and elements may have used any of our builds. Put on one zero, their energies agreed within 0.13 meV per atom in nine of ten, but about one magnetic run in fifty ended in another state."}}, "run_times": {"relaxation_and_ground_state": ["The learned potential PET-MAD, first guess at the structure, which DFT may not use (24 atoms): 14 s on 4 vCPUs (AMD EPYC).", "r²SCAN+rVV10 single point, 2 runs (24 atoms): 15 s (20 k-points, spin-polarised) and 16 s (72 k-points) on 16 vCPUs.", "r²SCAN+rVV10 single point, 2 runs (12 atoms): 16 s (48 k-points, spin-polarised) and 24 s (144 k-points) on 4 vCPUs.", "r²SCAN+rVV10 relaxation, 3 runs: from 7 s (12 atoms, 48 k-points, 2 steps) to 20 s (24 atoms, 20 k-points, 2 steps) on 16 vCPUs, summing to 45 s.", "r²SCAN+rVV10 single point with band energies (12 atoms, 48 k-points, bands at 52 k-points): 11 s on 16 vCPUs (AMD EPYC).", "r²SCAN+rVV10 single point with band energies (12 atoms, 48 k-points, bands at 8 k-points): 9 s on 4 vCPUs (AMD EPYC).", "Together these used 27 vCPU-minutes."]}}